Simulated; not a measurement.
{"formula": "NbO2F", "space_group": "Amm2", "property": "relaxed structure and formation energy", "method": {"name": "r²SCAN", "program": "dft", "known_error": "On oxides and halides in our tests, it missed measured formation enthalpies by 0.07 eV per atom and volumes by 1% on average. Its competing phases and elements may have used any of our builds. Put on one zero, their energies agreed within 0.13 meV per atom in nine of ten, but about one magnetic run in fifty ended in another state."}, "notes": ["A learned potential took the relaxation's first steps, and DFT finished it. No distortion of lower symmetry was looked for, except any that an order of spins or orbitals brings, so the crystal may be unstable against one.", "The hull is built from a list of measured and predicted phases of these elements, in the same method. Most of those were relaxed by a learned potential and then loosely by DFT, which in a few left the potential's cell as it was.", "In our tests the cohesive energies of 22 transition metals missed by 0.4 eV per atom on average, and a compound carries its elements' errors in proportion.", "A label such as Nb1 counts that element's sites, in the structure's order.", "The formation energy is relative to bcc Nb, O₂ molecules and F₂ molecules.", "The gap in r²SCAN is typically 20 to 30% too narrow, by our tests."], "structure": {"cell": {"a": 3.932, "b": 7.661, "c": 8.027}, "sites": [["Nb", "2a", 0, 0, 0], ["Nb", "2a", 0, 0, 0.4742], ["O", "2a", 0, 0, 0.2242], ["O", "2b", 0.5, 0, 0.4815], ["O", "4d", 0, 0.2449, 0.9686], ["F", "2a", 0, 0, 0.7271], ["F", "2b", 0.5, 0, 0.9612]], "relaxed_in": "r²SCAN", "before_relaxation": {"source": "a calculated one from the Materials Project", "space_group": "Amm2", "cell": {"a": 4.008, "b": 7.814, "c": 8.151}, "sites": [["Nb", "2a", 0, 0, 0], ["Nb", "2a", 0, 0, 0.4731], ["O", "2a", 0, 0, 0.2256], ["O", "2b", 0.5, 0, 0.4789], ["O", "4d", 0, 0.2458, 0.9749], ["F", "2a", 0, 0, 0.7302], ["F", "2b", 0.5, 0, 0.9711]]}}, "values": {"formation_energy_eV_per_atom": -2.987, "energy_above_hull_meV_per_atom": 110, "cohesive_energy_eV_per_atom": 6.24, "band_gap_eV": 2.29, "gap_is_direct": false, "least_direct_gap_eV": 2.63, "density_g_per_cm3": 3.95, "volume_Å3_per_atom": 15.11, "magnetic_order": "none", "dimensions_of_bonding": 3, "is_polar": true, "nearest_neighbours_Å": {"Nb–O": 1.8, "Nb–F": 1.99}, "neighbours": {"Nb1": "3 O (1 at 1.80 and 2 at 1.89 Å) and 3 F (2 at 1.99 and 1 at 2.19 Å) [NbO₃F₃ octahedron, uneven bonds, angles 81 to 99°]", "Nb2": "5 O (2 at 1.95, 2 at 1.97 and 1 at 2.01 Å) and 1 F at 2.03 Å [NbO₅F octahedron]", "O1, O2 and O3": "2 Nb at 1.80 to 2.01 Å (171 to 180° apart)", "F1 and F2": "2 Nb at 1.99 to 2.19 Å (162 to 180° apart)"}, "shortest_distances_of_other_pairs_Å": {"Nb–Nb": 3.81}, "lowest_mixture_of_other_formulas": [{"formula": "Nb3O7F", "space_group": "Cm", "share_of_atoms": 0.688, "formation_energy_eV_per_atom": -2.963, "structure_is_by_analogy": true}, {"formula": "NbOF3", "space_group": "Cmcm", "share_of_atoms": 0.312, "formation_energy_eV_per_atom": -3.263, "structure_is_from": "our own calculations"}], "energy_above_that_mixture_meV_per_atom": 70}, "measured": ["Measured on NbO2F (alloy, Pm-3m): band gap 3.1 eV (diffuse reflectance).", "Measured on NbO2F (alloy, Pm-3m): band gap 3.2 eV.", "Measured on NbO2F (alloy, Pm-3m): band gap 3.29 eV (UV-vis diffuse reflectance).", "Measured on NbO2F (Pm-3m): density 4 g/cm³.", "Measured on NbO2F (cubic, Pm-3m): density 4 g/cm³ (298 K).", "Measured on NbO2F (ReO3 type, Pm-3m): optical gap 3.1 eV (diffuse reflectance)."], "notes_on_the_results": {"notes": ["Through its 3 O and 3 F, Nb1 shares corners with 6 Nb (Nb–O/F–Nb 162 to 180°). Through its 5 O and 1 F, Nb2 shares corners with 6 Nb (Nb–O/F–Nb 171 to 180°).", "The crystal lies 110 meV per atom above another structure of this formula, one from our own calculations in space group P3_121. That structure has a formation energy of −3.098 eV per atom and 15.0 Å³ per atom, and is listed with 12 atoms in its primitive cell. On its own mesh of k-points, that structure's gap is 3.0 eV in r²SCAN.", "No moments survive from a start with parallel spins.", "The band gap is indirect, from the zone-boundary point k = (0.5, 0.5, 0.5) to Γ. The least direct gap lies at Γ. Here k is in the reciprocal axes of the conventional cell."]}, "run_times": {"relaxation_and_ground_state": ["The learned potential PET-MAD, first guess at the structure, which DFT may not use (8 atoms): 11 s on 4 vCPUs (Intel Xeon).", "r²SCAN single point, 2 runs (8 atoms): 11 s (72 k-points, spin-polarised) and 13 s (300 k-points) on 4 vCPUs (Intel Xeon).", "r²SCAN relaxation (8 atoms, 72 k-points, 6 steps): 13 s on 4 vCPUs (Intel Xeon).", "r²SCAN single point with band energies, 3 runs (8 atoms, 72 k-points): from 6 s (bands at 14 k-points) to 14 s (bands at 101 k-points) on 4 vCPUs (Intel Xeon), summing to 29 s.", "Together these used 5.1 vCPU-minutes."]}}